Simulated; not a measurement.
{"formula": "Zr6IrIn2", "space_group": "P-62m", "property": "Mössbauer parameters", "of": {"nucleus": "193Ir"}, "method": {"name": "r²SCAN", "program": "dft", "known_error": "These runs use the DFT code's usual PAW data, as the ground state did."}, "notes": ["The hyperfine field rests on the calculated magnetic order, leaves out its orbital and dipolar parts, which can be as large, and isn't given as a value. It has hardly been tested at this nucleus, and may be several times off.", "Spin–orbit coupling is left out, which can move the gradients at and beside Ir and In. In our tests it moved some heavy elements' by next to nothing, and Bi's in Bi₂Se₃ by over half.", "The gradients are those of the magnetic state, whose order, uneven filling of the orbitals or slight distortion can give a site a gradient or an asymmetry that the structure's symmetry forbids."], "caution": "The crystal's structure or ground state is in some doubt; see the notes after the results.", "values": {"sites": {"Ir": {"isomer_shift_mm_per_s": 2.66, "quadrupole_splitting_mm_per_s": 7.64, "Vzz_1e21_V_per_m2": 49.5, "asymmetry": 0, "Vzz_axis": "along c", "contact_hyperfine_field_T": null}}}, "structure": {"cell": {"a": 8.176, "c": 3.446}, "sites": [["Zr", "3f", 0.3927, 0, 0], ["Zr", "3g", 0.7486, 0, 0.5], ["Ir", "1a", 0, 0, 0], ["In", "2d", "1/3", "2/3", 0.5]], "relaxed_in": "r²SCAN", "starting_structure": "a guess, made by putting other elements into a known structure and scaling its cell"}, "ground_state": {"method": "r²SCAN", "program": "dft", "energy_above_hull_meV_per_atom": 15, "magnetic_order": "ferromagnetic", "kind_of_order_is_decided_in_this_method": false}, "notes_on_the_results": {"notes": ["The parameters are for atoms at rest. Velocities are for the γ ray of 73 keV. The splitting has the sign of eQVzz, for the ground level's tabulated quadrupole moment Q of +751 mb (Stone, IAEA, INDC(NDS)-0833, 2021).", "At Ir the calculation gives a contact hyperfine field of +7.3 T, counted as positive along the crystal's net spin moment.", "By Löwdin's projections in the DFT code, Ir's d orbitals hold 7.92 electrons, and dxy + dx²−y² − (dxz + dyz)/2 − dz² is −0.02, with z along the axis of Vzz. These counts move charge from anions to cations, so they compare only between sites with like neighbours, and to about 0.03 electron. A positive imbalance makes Vzz more positive, but uneven p orbitals, which aren't counted, often outweigh it.", "The isomer shift is against Ir metal, from the density at the nucleus by a straight line that is fitted to the measured shifts of 7 sites. So few sites make the known error itself unsure, and five of them are complex ions, which we calculated in salts of our own choice.", "The remaining notes are on the crystal's structure and ground state.", "The magnetic order is undecided, since the lowest states are too close to rank with confidence. DFT often gives a metal weak moments that the real one lacks, so this one's may not be real."]}, "run_times": {"this_property": ["r²SCAN single point with electric field gradients (9 atoms, 2,400 k-points, spin-polarised): 7.1 min on 4 vCPUs (Intel Xeon).", "r²SCAN single point with electric field gradients on a coarser k-mesh as a check (9 atoms, 1,152 k-points, spin-polarised): 8.2 min on 4 vCPUs (Intel Xeon).", "r²SCAN single point (9 atoms, 504 k-points, spin-polarised): 2.0 min on 4 vCPUs (AMD EPYC).", "Together these used 69 vCPU-minutes."]}}